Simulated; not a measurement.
{"series": "Grain boundaries in Ru (hcp): twins by 180° about the boundary's normal", "what_changes": "the plane", "about": "These values are gathered from the members' own records, and the series may have further members that aren't given here. A pair of members is compared in the methods that have both. The methods disagree on it if two put it in opposite orders, each by more than any stated margin, and it's otherwise too close to tell if one is within that margin. Signs are counted likewise. A percentage is null where the mean size is within the margin. Agreement between methods doesn't show that they're right.", "quantities": [{"quantity": "the boundary's energy, in J/m²", "methods_and_checks": ["DFT at 0 K in the DFT code, on the lowest form that a search with potentials found, but for any that was set aside. r²SCAN relaxed it, and PBEsol and RPBE are single points, scaled to their own bulk volumes. The parted faces keep the boundary's repeat, with no larger reconstruction, and may keep part of the boundary. This sort missed its lab check, of clean boundaries in metals. The median of three of our higher-energy boundaries stood for a polycrystal. The energies were measured hot, and ours are at 0 K. Works of separation are unchecked."], "members": [{"member": "(10-11)[1-210] symmetric tilt boundary", "r²SCAN": 0.59, "PBEsol": 0.62, "RPBE": 0.534}, {"member": "(10-12)[1-210] symmetric tilt boundary", "r²SCAN": 0.97, "PBEsol": 1.016, "RPBE": 0.877}, {"member": "(11-21)[1-100] symmetric tilt boundary", "r²SCAN": 0.995, "PBEsol": 1.031, "RPBE": 0.902}, {"member": "(10-13)[1-210] symmetric tilt boundary", "r²SCAN": 0.772, "PBEsol": 0.802, "RPBE": 0.698}, {"member": "(11-22)[1-100] symmetric tilt boundary", "r²SCAN": 0.768, "PBEsol": 0.823, "RPBE": 0.707}, {"member": "(20-21)[1-210] symmetric tilt boundary", "r²SCAN": 1.03, "PBEsol": 1.095, "RPBE": 0.945}, {"member": "(11-23)[1-100] symmetric tilt boundary", "r²SCAN": 1.886, "PBEsol": 2.014, "RPBE": 1.728}, {"member": "(10-14)[1-210] symmetric tilt boundary", "r²SCAN": 1.865, "PBEsol": 1.972, "RPBE": 1.696}, {"member": "(20-23)[1-210] symmetric tilt boundary", "r²SCAN": 1.743, "PBEsol": 1.888, "RPBE": 1.607}, {"member": "Σ7 (21-30)[0001] symmetric tilt boundary", "r²SCAN": 1.841, "PBEsol": 1.959, "RPBE": 1.676}, {"member": "(21-31) twin boundary", "r²SCAN": 1.965, "PBEsol": 2.117, "RPBE": 1.805}, {"member": "(11-24)[1-100] symmetric tilt boundary", "r²SCAN": 1.985, "PBEsol": 2.144, "RPBE": 1.826}, {"member": "(21-32) twin boundary", "r²SCAN": 2.05, "PBEsol": 2.179, "RPBE": 1.864}, {"member": "(30-31)[1-210] symmetric tilt boundary", "note": "Few or none of the search's random starts led straight to this form, so a lower one may well exist. The grains are distorted even in their middles (an atom's neighbours lie up to 0.13 Å from their places), so the two boundaries interact. ", "r²SCAN": 1.729, "PBEsol": 1.833, "RPBE": 1.577}, {"member": "(21-33) twin boundary", "r²SCAN": 1.919, "PBEsol": 2.039, "RPBE": 1.749}, {"member": "(30-32)[1-210] symmetric tilt boundary", "r²SCAN": 1.683, "PBEsol": 1.774, "RPBE": 1.53}, {"member": "(21-34) twin boundary", "r²SCAN": 2.017, "PBEsol": 2.145, "RPBE": 1.833}, {"member": "(22-41)[1-100] symmetric tilt boundary", "r²SCAN": 1.896, "PBEsol": 1.996, "RPBE": 1.719}, {"member": "(31-41) twin boundary", "r²SCAN": 2.029, "PBEsol": 2.166, "RPBE": 1.85}, {"member": "(30-34)[1-210] symmetric tilt boundary", "r²SCAN": 1.779, "PBEsol": 1.9, "RPBE": 1.63}, {"member": "(31-42) twin boundary", "r²SCAN": 2.059, "PBEsol": 2.206, "RPBE": 1.883}, {"member": "(22-43)[1-100] symmetric tilt boundary", "note": "With all its atoms free, the cleaved cell's thin grains or its second boundary changed, and r²SCAN's work of separation was 4.90 J/m². So the half of it around that boundary was held, which can leave the work a few per cent high.", "r²SCAN": 2.12, "PBEsol": 2.248, "RPBE": 1.931}, {"member": "(31-43) twin boundary", "r²SCAN": 2.057, "PBEsol": 2.198, "RPBE": 1.88}, {"member": "(40-41)[1-210] symmetric tilt boundary", "r²SCAN": 1.8, "PBEsol": 1.888, "RPBE": 1.632}, {"member": "(31-44) twin boundary", "r²SCAN": 2.098, "PBEsol": 2.251, "RPBE": 1.923}, {"member": "(40-43)[1-210] symmetric tilt boundary", "r²SCAN": 1.778, "PBEsol": 1.861, "RPBE": 1.611}, {"member": "Σ19 (32-50)[0001] symmetric tilt boundary", "note": "Few or none of the search's random starts led straight to this form, so a lower one may well exist. With all its atoms free, the cleaved cell's thin grains or its second boundary changed, and r²SCAN's work of separation was 3.87 J/m². So the half of it around that boundary was held, which can leave the work a few per cent high.", "r²SCAN": 1.664, "PBEsol": 1.75, "RPBE": 1.511}, {"member": "(32-51) twin boundary", "r²SCAN": 2.02, "PBEsol": 2.137, "RPBE": 1.84}, {"member": "(32-52) twin boundary", "r²SCAN": 2.035, "PBEsol": 2.175, "RPBE": 1.861}, {"member": "Σ7 (41-50)[0001] symmetric tilt boundary", "r²SCAN": 2.053, "PBEsol": 2.178, "RPBE": 1.87}, {"member": "(41-51) twin boundary", "r²SCAN": 2.239, "PBEsol": 2.386, "RPBE": 2.042}, {"member": "(32-53) twin boundary", "r²SCAN": 2.134, "PBEsol": 2.247, "RPBE": 1.938}, {"member": "(41-52) twin boundary", "r²SCAN": 2.119, "PBEsol": 2.281, "RPBE": 1.943}, {"member": "(41-53) twin boundary", "r²SCAN": 2.193, "PBEsol": 2.346, "RPBE": 2.004}, {"member": "(32-54) twin boundary", "r²SCAN": 2.175, "PBEsol": 2.313, "RPBE": 1.985}, {"member": "(41-54) twin boundary", "r²SCAN": 2.171, "PBEsol": 2.309, "RPBE": 1.978}, {"member": "(33-61)[1-100] symmetric tilt boundary", "note": "The grains are distorted even in their middles (an atom's neighbours lie up to 0.14 Å from their places), so the two boundaries interact. ", "r²SCAN": 1.679, "PBEsol": 1.784, "RPBE": 1.532}, {"member": "(33-62)[1-100] symmetric tilt boundary", "r²SCAN": 1.936, "PBEsol": 2.047, "RPBE": 1.756}, {"member": "(42-61) twin boundary", "r²SCAN": 2.023, "PBEsol": 2.154, "RPBE": 1.844}, {"member": "(42-63) twin boundary", "r²SCAN": 2.094, "PBEsol": 2.238, "RPBE": 1.913}, {"member": "(33-64)[1-100] symmetric tilt boundary", "note": "Few or none of the search's random starts led straight to this form, so a lower one may well exist. The grains are distorted even in their middles (an atom's neighbours lie up to 0.17 Å from their places), so the two boundaries interact. ", "r²SCAN": 2.14, "PBEsol": 2.243, "RPBE": 1.939}, {"member": "Σ37 (43-70)[0001] symmetric tilt boundary", "note": "With all its atoms free, the cleaved cell's thin grains or its second boundary changed, and r²SCAN's work of separation was 4.20 J/m². So the half of it around that boundary was held, which can leave the work a few per cent high. The grains are distorted even in their middles (an atom's neighbours lie up to 0.18 Å from their places), so the two boundaries interact. ", "r²SCAN": 1.404, "PBEsol": 1.461, "RPBE": 1.271}, {"member": "(43-71) twin boundary", "r²SCAN": 1.823, "PBEsol": 1.918, "RPBE": 1.657}, {"member": "(43-72) twin boundary", "r²SCAN": 2.112, "PBEsol": 2.24, "RPBE": 1.922}, {"member": "(43-73) twin boundary", "note": "Few or none of the search's random starts led straight to this form, so a lower one may well exist. The grains are distorted even in their middles (an atom's neighbours lie up to 0.14 Å from their places), so the two boundaries interact. ", "r²SCAN": 2.023, "PBEsol": 2.139, "RPBE": 1.842}, {"member": "(43-74) twin boundary", "note": "Few or none of the search's random starts led straight to this form, so a lower one may well exist. The grains are distorted even in their middles (an atom's neighbours lie up to 0.15 Å from their places), so the two boundaries interact. ", "r²SCAN": 2.04, "PBEsol": 2.134, "RPBE": 1.851}], "agreement": {"margin": 0.02, "all methods": {"on_each_member's_sign": {"agree": 46, "disagree": 0}, "on_each_pair's_order": {"agree": 952, "disagree": 2, "too_close_to_tell": 81}}, "PBEsol against r²SCAN": {"on_each_member's_sign": {"agree": 46, "disagree": 0}, "on_each_pair's_order": {"agree": 955, "disagree": 2, "too_close_to_tell": 78}, "mean_difference": 0.112, "mean_absolute_difference_as_percent_of_the_mean_size": 6.2, "mean_absolute_difference_in_changes_between_members_as_percent_of_their_mean_size": 9.5}, "RPBE against r²SCAN": {"on_each_member's_sign": {"agree": 46, "disagree": 0}, "on_each_pair's_order": {"agree": 961, "disagree": 0, "too_close_to_tell": 74}, "mean_difference": -0.161, "mean_absolute_difference_as_percent_of_the_mean_size": 8.8, "mean_absolute_difference_in_changes_between_members_as_percent_of_their_mean_size": 8.9}}}, {"quantity": "the work of separation, in J/m²", "methods_and_checks": ["DFT at 0 K in the DFT code, on the lowest form that a search with potentials found, but for any that was set aside. r²SCAN relaxed it, and PBEsol and RPBE are single points, scaled to their own bulk volumes. The parted faces keep the boundary's repeat, with no larger reconstruction, and may keep part of the boundary. This sort missed its lab check, of clean boundaries in metals. The median of three of our higher-energy boundaries stood for a polycrystal. The energies were measured hot, and ours are at 0 K. Works of separation are unchecked."], "members": [{"member": "(10-11)[1-210] symmetric tilt boundary", "r²SCAN": 5.73, "PBEsol": 6.1, "RPBE": 4.85}, {"member": "(10-12)[1-210] symmetric tilt boundary", "r²SCAN": 5.69, "PBEsol": 6.12, "RPBE": 4.8}, {"member": "(11-21)[1-100] symmetric tilt boundary", "r²SCAN": 6.13, "PBEsol": 6.58, "RPBE": 5.2}, {"member": "(10-13)[1-210] symmetric tilt boundary", "r²SCAN": 5.85, "PBEsol": 6.3, "RPBE": 4.96}, {"member": "(11-22)[1-100] symmetric tilt boundary", "r²SCAN": 6.07, "PBEsol": 6.47, "RPBE": 5.13}, {"member": "(20-21)[1-210] symmetric tilt boundary", "r²SCAN": 5.5, "PBEsol": 5.85, "RPBE": 4.62}, {"member": "(11-23)[1-100] symmetric tilt boundary", "r²SCAN": 5.13, "PBEsol": 5.49, "RPBE": 4.28}, {"member": "(10-14)[1-210] symmetric tilt boundary", "r²SCAN": 4.66, "PBEsol": 5.02, "RPBE": 3.86}, {"member": "(20-23)[1-210] symmetric tilt boundary", "r²SCAN": 4.91, "PBEsol": 5.22, "RPBE": 4.08}, {"member": "Σ7 (21-30)[0001] symmetric tilt boundary", "r²SCAN": 5.22, "PBEsol": 5.75, "RPBE": 4.49}, {"member": "(21-31) twin boundary", "r²SCAN": 5.08, "PBEsol": 5.44, "RPBE": 4.26}, {"member": "(11-24)[1-100] symmetric tilt boundary", "r²SCAN": 5.03, "PBEsol": 5.4, "RPBE": 4.22}, {"member": "(21-32) twin boundary", "r²SCAN": 4.93, "PBEsol": 5.28, "RPBE": 4.11}, {"member": "(30-31)[1-210] symmetric tilt boundary", "note": "Few or none of the search's random starts led straight to this form, so a lower one may well exist. The grains are distorted even in their middles (an atom's neighbours lie up to 0.13 Å from their places), so the two boundaries interact. ", "r²SCAN": 4.86, "PBEsol": 5.18, "RPBE": 4.04}, {"member": "(21-33) twin boundary", "r²SCAN": 4.87, "PBEsol": 5.2, "RPBE": 4.04}, {"member": "(30-32)[1-210] symmetric tilt boundary", "r²SCAN": 5.0, "PBEsol": 5.35, "RPBE": 4.18}, {"member": "(21-34) twin boundary", "r²SCAN": 4.9, "PBEsol": 5.24, "RPBE": 4.08}, {"member": "(22-41)[1-100] symmetric tilt boundary", "r²SCAN": 5.29, "PBEsol": 5.76, "RPBE": 4.51}, {"member": "(31-41) twin boundary", "r²SCAN": 4.94, "PBEsol": 5.31, "RPBE": 4.14}, {"member": "(30-34)[1-210] symmetric tilt boundary", "r²SCAN": 4.83, "PBEsol": 5.14, "RPBE": 4.01}, {"member": "(31-42) twin boundary", "r²SCAN": 4.89, "PBEsol": 5.23, "RPBE": 4.07}, {"member": "(22-43)[1-100] symmetric tilt boundary", "note": "With all its atoms free, the cleaved cell's thin grains or its second boundary changed, and r²SCAN's work of separation was 4.90 J/m². So the half of it around that boundary was held, which can leave the work a few per cent high.", "r²SCAN": 4.9, "PBEsol": 5.28, "RPBE": 4.1}, {"member": "(31-43) twin boundary", "r²SCAN": 4.78, "PBEsol": 5.11, "RPBE": 3.96}, {"member": "(40-41)[1-210] symmetric tilt boundary", "r²SCAN": 4.86, "PBEsol": 5.24, "RPBE": 4.07}, {"member": "(31-44) twin boundary", "r²SCAN": 4.65, "PBEsol": 4.93, "RPBE": 3.83}, {"member": "(40-43)[1-210] symmetric tilt boundary", "r²SCAN": 4.83, "PBEsol": 5.18, "RPBE": 4.03}, {"member": "Σ19 (32-50)[0001] symmetric tilt boundary", "note": "Few or none of the search's random starts led straight to this form, so a lower one may well exist. With all its atoms free, the cleaved cell's thin grains or its second boundary changed, and r²SCAN's work of separation was 3.87 J/m². So the half of it around that boundary was held, which can leave the work a few per cent high.", "r²SCAN": 5.46, "PBEsol": 6.07, "RPBE": 4.75}, {"member": "(32-51) twin boundary", "r²SCAN": 5.12, "PBEsol": 5.57, "RPBE": 4.36}, {"member": "(32-52) twin boundary", "r²SCAN": 5.06, "PBEsol": 5.46, "RPBE": 4.26}, {"member": "Σ7 (41-50)[0001] symmetric tilt boundary", "r²SCAN": 4.73, "PBEsol": 5.21, "RPBE": 4.05}, {"member": "(41-51) twin boundary", "r²SCAN": 4.65, "PBEsol": 5.0, "RPBE": 3.87}, {"member": "(32-53) twin boundary", "r²SCAN": 4.93, "PBEsol": 5.32, "RPBE": 4.12}, {"member": "(41-52) twin boundary", "r²SCAN": 4.77, "PBEsol": 5.1, "RPBE": 3.97}, {"member": "(41-53) twin boundary", "r²SCAN": 4.65, "PBEsol": 4.97, "RPBE": 3.85}, {"member": "(32-54) twin boundary", "r²SCAN": 4.8, "PBEsol": 5.15, "RPBE": 3.99}, {"member": "(41-54) twin boundary", "r²SCAN": 4.6, "PBEsol": 4.91, "RPBE": 3.8}, {"member": "(33-61)[1-100] symmetric tilt boundary", "note": "The grains are distorted even in their middles (an atom's neighbours lie up to 0.14 Å from their places), so the two boundaries interact. ", "r²SCAN": 5.55, "PBEsol": 6.05, "RPBE": 4.77}, {"member": "(33-62)[1-100] symmetric tilt boundary", "r²SCAN": 5.23, "PBEsol": 5.66, "RPBE": 4.43}, {"member": "(42-61) twin boundary", "r²SCAN": 5.04, "PBEsol": 5.5, "RPBE": 4.3}, {"member": "(42-63) twin boundary", "r²SCAN": 5.01, "PBEsol": 5.38, "RPBE": 4.18}, {"member": "(33-64)[1-100] symmetric tilt boundary", "note": "Few or none of the search's random starts led straight to this form, so a lower one may well exist. The grains are distorted even in their middles (an atom's neighbours lie up to 0.17 Å from their places), so the two boundaries interact. ", "r²SCAN": 5.08, "PBEsol": 5.51, "RPBE": 4.27}, {"member": "Σ37 (43-70)[0001] symmetric tilt boundary", "note": "With all its atoms free, the cleaved cell's thin grains or its second boundary changed, and r²SCAN's work of separation was 4.20 J/m². So the half of it around that boundary was held, which can leave the work a few per cent high. The grains are distorted even in their middles (an atom's neighbours lie up to 0.18 Å from their places), so the two boundaries interact. ", "r²SCAN": 5.76, "PBEsol": 6.44, "RPBE": 5.06}, {"member": "(43-71) twin boundary", "r²SCAN": 5.35, "PBEsol": 5.85, "RPBE": 4.59}, {"member": "(43-72) twin boundary", "r²SCAN": 5.02, "PBEsol": 5.47, "RPBE": 4.27}, {"member": "(43-73) twin boundary", "note": "Few or none of the search's random starts led straight to this form, so a lower one may well exist. The grains are distorted even in their middles (an atom's neighbours lie up to 0.14 Å from their places), so the two boundaries interact. ", "r²SCAN": 5.16, "PBEsol": 5.56, "RPBE": 4.32}, {"member": "(43-74) twin boundary", "note": "Few or none of the search's random starts led straight to this form, so a lower one may well exist. The grains are distorted even in their middles (an atom's neighbours lie up to 0.15 Å from their places), so the two boundaries interact. ", "r²SCAN": 5.08, "PBEsol": 5.48, "RPBE": 4.25}], "agreement": {"margin": 0.04, "all methods": {"on_each_member's_sign": {"agree": 46, "disagree": 0}, "on_each_pair's_order": {"agree": 910, "disagree": 4, "too_close_to_tell": 121}}, "PBEsol against r²SCAN": {"on_each_member's_sign": {"agree": 46, "disagree": 0}, "on_each_pair's_order": {"agree": 916, "disagree": 4, "too_close_to_tell": 115}, "mean_difference": 0.397, "mean_absolute_difference_as_percent_of_the_mean_size": 7.8, "mean_absolute_difference_in_changes_between_members_as_percent_of_their_mean_size": 20.5}, "RPBE against r²SCAN": {"on_each_member's_sign": {"agree": 46, "disagree": 0}, "on_each_pair's_order": {"agree": 916, "disagree": 3, "too_close_to_tell": 116}, "mean_difference": -0.809, "mean_absolute_difference_as_percent_of_the_mean_size": 15.9, "mean_absolute_difference_in_changes_between_members_as_percent_of_their_mean_size": 13.6}}}, {"quantity": "the excess volume, in Å³/Å²", "methods_and_checks": ["DFT at 0 K in the DFT code, on the lowest form that a search with potentials found, but for any that was set aside. r²SCAN relaxed it, and PBEsol and RPBE are single points, scaled to their own bulk volumes. The parted faces keep the boundary's repeat, with no larger reconstruction, and may keep part of the boundary. This sort missed its lab check, of clean boundaries in metals. The median of three of our higher-energy boundaries stood for a polycrystal. The energies were measured hot, and ours are at 0 K. Works of separation are unchecked."], "members": [{"member": "(10-11)[1-210] symmetric tilt boundary", "r²SCAN": 0.06}, {"member": "(10-12)[1-210] symmetric tilt boundary", "r²SCAN": 0.08}, {"member": "(11-21)[1-100] symmetric tilt boundary", "r²SCAN": 0.05}, {"member": "(10-13)[1-210] symmetric tilt boundary", "r²SCAN": 0.11}, {"member": "(11-22)[1-100] symmetric tilt boundary", "r²SCAN": 0.13}, {"member": "(20-21)[1-210] symmetric tilt boundary", "r²SCAN": 0.12}, {"member": "(11-23)[1-100] symmetric tilt boundary", "r²SCAN": 0.29}, {"member": "(10-14)[1-210] symmetric tilt boundary", "r²SCAN": 0.28}, {"member": "(20-23)[1-210] symmetric tilt boundary", "r²SCAN": 0.27}, {"member": "Σ7 (21-30)[0001] symmetric tilt boundary", "r²SCAN": 0.29}, {"member": "(21-31) twin boundary", "r²SCAN": 0.3}, {"member": "(11-24)[1-100] symmetric tilt boundary", "r²SCAN": 0.33}, {"member": "(21-32) twin boundary", "r²SCAN": 0.29}, {"member": "(30-31)[1-210] symmetric tilt boundary", "note": "Few or none of the search's random starts led straight to this form, so a lower one may well exist. The grains are distorted even in their middles (an atom's neighbours lie up to 0.13 Å from their places), so the two boundaries interact. ", "r²SCAN": 0.17}, {"member": "(21-33) twin boundary", "r²SCAN": 0.26}, {"member": "(30-32)[1-210] symmetric tilt boundary", "r²SCAN": 0.21}, {"member": "(21-34) twin boundary", "r²SCAN": 0.31}, {"member": "(22-41)[1-100] symmetric tilt boundary", "r²SCAN": 0.25}, {"member": "(31-41) twin boundary", "r²SCAN": 0.3}, {"member": "(30-34)[1-210] symmetric tilt boundary", "r²SCAN": 0.25}, {"member": "(31-42) twin boundary", "r²SCAN": 0.3}, {"member": "(22-43)[1-100] symmetric tilt boundary", "note": "With all its atoms free, the cleaved cell's thin grains or its second boundary changed, and r²SCAN's work of separation was 4.90 J/m². So the half of it around that boundary was held, which can leave the work a few per cent high.", "r²SCAN": 0.3}, {"member": "(31-43) twin boundary", "r²SCAN": 0.28}, {"member": "(40-41)[1-210] symmetric tilt boundary", "r²SCAN": 0.23}, {"member": "(31-44) twin boundary", "r²SCAN": 0.3}, {"member": "(40-43)[1-210] symmetric tilt boundary", "r²SCAN": 0.19}, {"member": "Σ19 (32-50)[0001] symmetric tilt boundary", "note": "Few or none of the search's random starts led straight to this form, so a lower one may well exist. With all its atoms free, the cleaved cell's thin grains or its second boundary changed, and r²SCAN's work of separation was 3.87 J/m². So the half of it around that boundary was held, which can leave the work a few per cent high.", "r²SCAN": 0.21}, {"member": "(32-51) twin boundary", "r²SCAN": 0.28}, {"member": "(32-52) twin boundary", "r²SCAN": 0.3}, {"member": "Σ7 (41-50)[0001] symmetric tilt boundary", "r²SCAN": 0.29}, {"member": "(41-51) twin boundary", "r²SCAN": 0.33}, {"member": "(32-53) twin boundary", "r²SCAN": 0.25}, {"member": "(41-52) twin boundary", "r²SCAN": 0.35}, {"member": "(41-53) twin boundary", "r²SCAN": 0.33}, {"member": "(32-54) twin boundary", "r²SCAN": 0.31}, {"member": "(41-54) twin boundary", "r²SCAN": 0.29}, {"member": "(33-61)[1-100] symmetric tilt boundary", "note": "The grains are distorted even in their middles (an atom's neighbours lie up to 0.14 Å from their places), so the two boundaries interact. ", "r²SCAN": 0.22}, {"member": "(33-62)[1-100] symmetric tilt boundary", "r²SCAN": 0.29}, {"member": "(42-61) twin boundary", "r²SCAN": 0.3}, {"member": "(42-63) twin boundary", "r²SCAN": 0.3}, {"member": "(33-64)[1-100] symmetric tilt boundary", "note": "Few or none of the search's random starts led straight to this form, so a lower one may well exist. The grains are distorted even in their middles (an atom's neighbours lie up to 0.17 Å from their places), so the two boundaries interact. ", "r²SCAN": 0.24}, {"member": "Σ37 (43-70)[0001] symmetric tilt boundary", "note": "With all its atoms free, the cleaved cell's thin grains or its second boundary changed, and r²SCAN's work of separation was 4.20 J/m². So the half of it around that boundary was held, which can leave the work a few per cent high. The grains are distorted even in their middles (an atom's neighbours lie up to 0.18 Å from their places), so the two boundaries interact. ", "r²SCAN": 0.12}, {"member": "(43-71) twin boundary", "r²SCAN": 0.23}, {"member": "(43-72) twin boundary", "r²SCAN": 0.31}, {"member": "(43-73) twin boundary", "note": "Few or none of the search's random starts led straight to this form, so a lower one may well exist. The grains are distorted even in their middles (an atom's neighbours lie up to 0.14 Å from their places), so the two boundaries interact. ", "r²SCAN": 0.23}, {"member": "(43-74) twin boundary", "note": "Few or none of the search's random starts led straight to this form, so a lower one may well exist. The grains are distorted even in their middles (an atom's neighbours lie up to 0.15 Å from their places), so the two boundaries interact. ", "r²SCAN": 0.19}]}]}